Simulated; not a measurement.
{"formula": "CsK5F6", "space_group": "C2/m", "property": "band gap", "method": {"name": "HSE06, without phonons or spin–orbit coupling, but for the values that name the coupling", "program": "dft"}, "notes": ["Coordinates of k are in the reciprocal axes of the conventional cell."], "values": {"band_gap_eV": 7.89, "gap_type": "indirect, but nearly direct", "valence_top_at": "zone-boundary point k = (0.5, 0.5, −0.5)", "conduction_bottom_at": "Γ", "least_direct_gap_eV": 7.91, "least_direct_gap_at": "Γ", "band_gap_with_spin_orbit_eV": 7.85}, "structure": {"cell": {"a": 6.683, "b": 11.56, "c": 6.665, "beta": 109.62}, "sites": [["Cs", "2a", 0, 0, 0], ["K", "2d", 0, 0.5, 0.5], ["K", "4g", 0, 0.3332, 0], ["K", "4h", 0, 0.1655, 0.5], ["F", "4i", 0.2663, 0, 0.7378], ["F", "8j", 0.2358, 0.3224, 0.7419]], "relaxed_in": "r²SCAN", "starting_structure": "a calculated one from the Alexandria database"}, "ground_state": {"method": "r²SCAN", "program": "dft", "energy_above_hull_meV_per_atom": 19, "band_gap_eV": 6.62, "magnetic_order": "none"}, "notes_on_the_results": {"notes": ["The gap with spin–orbit coupling is HSE06's, less the 0.04 eV that the coupling takes from the gap in r²SCAN on this structure."], "on_the_method": {"known_error": "In our tests on 19 halides to which it gave over 6 eV, HSE06 was 2 eV narrower than the measured gap on average."}}, "run_times": {"this_property": ["HSE06 single point with band energies (12 atoms, 3×3×3 k-mesh, bands at 7 k-points): 15 s on 16 vCPUs (Intel Xeon).", "r²SCAN+SOC single point with band energies (12 atoms, 36 k-points, with a search for the band edges over many further k-points): 6 s on 16 vCPUs (AMD EPYC).", "Together these used 5.6 vCPU-minutes.", "Of these, the runs added for a study of the band edges with spin–orbit coupling (methods run: r²SCAN+SOC) used 96 vCPU-seconds.", "A calculation may also rest on runs that weren't added for it."]}}